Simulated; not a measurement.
{"material": "amorphous Zr₆₇Cu₃₃", "nominal_atomic_percent": {"Cu": 33.0, "Zr": 67.0}, "how_its_cells_were_made": "The learned potential PET-MAD-S 1.6 cooled 6 melts of about 100 atoms (starting temperature 1700 to 1900 K) at 14 to 15 K/ps, with its pressure corrected to DFT's, to 45% of their starting temperature, and then to 300 K in a few ps. VASP, in r²SCAN at one k-point, without spin, then relaxed each glass's atoms and volume at 0 K. So fast a quench leaves more disorder than a real glass has, and the composition may really crystallise or unmix.", "cells": 6, "density": {"method": "The volume that VASP's r²SCAN gave after the learned potential's quench.", "known_error": "Against 31 measured amorphous metals it was 3% high on average, and its root-mean-square error in a change was 9%.", "g_per_cm3": 7.03}, "resistivity": {"method": "Calculated by the Kubo–Greenwood formula, in r²SCAN without spin, by our plane-wave PAW DFT code, at 500 eV on a shifted 3×3×3 mesh. The formula's delta function is broadened to a half-width of 0.1 eV at 1/e of its height. The cells' conductivities are averaged over the axes and then over the cells. The structure is VASP's relaxed one, with no thermal motion, so the temperature enters only by the Fermi function. Spin–orbit coupling, localisation beyond the cell, and a real sample's impurities, voids and surfaces are left out.", "known_error": "It narrowly missed our bar on 93 measured amorphous metals with under 40% of Mn, Fe and Co. It was about 10% low on average, and the root-mean-square error of the logarithm was 26% (32% among films), against 53% for one constant. By a split made afterwards, the 71 that are based on transition metals give 21% against 28%, with 83% of clearly different pairs in the right order, where our bar is 85%. All ten that measure over 300 µΩ cm came out at 0.4 to 0.7 of that. Only one of the 93 held nitrogen, and none was a boride or phosphide of an early transition metal.", "numerical_tests": "In tests on other cells, a 4×4×4 mesh moved seven resistivities by −2 to +7%. In PBEsol, 200 atoms moved three glasses' by about 1%, and raised a better conductor's by 19%. Our own sum on VASP's matrix elements agreed within 3% in three cells, in r²SCAN and PBEsol.", "cautions": ["Some of these results are doubtful; see the notes after them."], "at_300_k_microohm_cm": 161.0, "its_standard_error_over_the_cells": 2.0, "by_cell_microohm_cm": {"1": 166.0, "2": 158.0, "3": 154.0, "4": 155.0, "5": 167.0, "6": 167.0}, "at_other_broadenings_microohm_cm": {"0.05 eV": 169.0, "0.2 eV": 156.0, "0.4 eV": 152.0}, "notes_on_the_results": {"cautions": ["In cells 1, 5 and 6, the program found no broadening at which the conductivity is level at 300 K.", "Among the checked alloys that were calculated at 100 to 200 µΩ cm, one constant did as well as this method (22%), so a small difference from another such alloy may not be real."]}}, "thermal_conductivity": {"method": "The electrons' part is from the same Kubo–Greenwood sums, in r²SCAN without spin, by our plane-wave PAW DFT code. The vibrations' part is by the harmonic theory of Allen and Feldman, in r²SCAN without spin, by our plane-wave PAW DFT code. That relaxed the atoms of cells 1 and 2 again, and found the force constants by perturbation theory, at 500 eV and Γ with the levels smeared by 0.2 eV. They were interpolated to 4×4×4 wavevectors, and the theory's delta function was given a standard deviation of 0.45 to 0.48 meV. The structure is frozen at every temperature. Anharmonicity and the long free paths of sound waves are left out.", "known_error": "It failed our check on 17 totals from laboratories, with a root-mean-square error of the logarithm of 44%, against 42% for a guess from one resistivity for all. Without one paper's three Fe–Sn films, whose values are indirect, those are 27 and 39%. By a split made afterwards, the seven non-magnetic ones, all bulk glasses of Zr or Pd, give 9 and 15%, but are too few to judge by. The electrons' part has the resistivity's error. In five non-magnetic glasses the vibrations' part was 0.4 to 0.8 of what the measured total leaves after the Wiedemann–Franz law. Only room temperature was compared.", "cautions": ["Some of these results are doubtful; see the notes after them."], "total_at_300_k_w_per_m_k": 5.22, "electrons_part_at_300_k_w_per_m_k": 4.6, "their_lorenz_number_v2_per_k2": 2.47e-08, "vibrations_part_at_300_k_w_per_m_k": 0.62, "total_by_temperature_w_per_m_k": {"100 K": 2.03, "150 K": 2.86, "200 K": 3.65, "250 K": 4.44, "300 K": 5.22, "400 K": 6.8, "500 K": 8.38, "600 K": 9.98}, "notes_on_the_results": {"cautions": ["In cell 2, some interpolated modes away from Γ are imaginary, and are left out."]}}, "thermopower": {"method": "The same Kubo–Greenwood sums, in r²SCAN without spin, by our plane-wave PAW DFT code.", "known_error": "It isn't converged in the mesh or the broadening, and halving or doubling that flipped its sign in about a third of 270 alloys. In three papers' nine glasses, eight of them based on Ca or Ga, its sign was right, and its root-mean-square error was 4 µV/K, against 6 for guessing zero. It didn't follow their changes with composition.", "at_300_k_microvolt_per_k": 1.2, "its_standard_error_over_the_cells": 0.5, "at_other_broadenings_microvolt_per_k": {"0.05 eV": -0.2, "0.2 eV": 2.2}}, "density_of_states": {"method": "Our sums over the same levels, in r²SCAN without spin, by our plane-wave PAW DFT code, each broadened by exp(−x²/s²) with s = 0.15 eV, and counting both spins.", "known_error": "It wasn't checked against measurements. A measured Sommerfeld coefficient is larger than the bare one, by the electrons' coupling to vibrations and spins.", "at_the_fermi_level_per_ev_and_atom": 0.95, "bare_sommerfeld_coefficient_mj_per_k2_and_mole_of_atoms": 2.2, "by_depth_below_the_fermi_level_per_ev_and_atom": {"0.5 eV": 1.11, "1 eV": 1.05, "1.5 eV": 0.81, "2 eV": 0.71, "2.5 eV": 0.67, "3 eV": 1.63, "3.5 eV": 2.77, "4 eV": 2.12, "4.5 eV": 0.64, "5 eV": 0.25, "5.5 eV": 0.16, "6 eV": 0.11, "6.5 eV": 0.09, "7 eV": 0.06, "7.5 eV": 0.0, "8 eV": 0.0}}, "thermodynamics": {"method": "Our harmonic sums over the modes of cells 1 and 2, in r²SCAN without spin, by our plane-wave PAW DFT code, at constant volume and with no part for electrons or spins.", "known_error": "They weren't checked against measurements. They leave out anharmonicity, expansion, the glass transition and the configurational entropy.", "heat_capacity_j_per_g_k": {"100 K": 0.218, "150 K": 0.259, "200 K": 0.277, "250 K": 0.286, "300 K": 0.291, "400 K": 0.297, "500 K": 0.299, "600 K": 0.3}, "vibrational_entropy_at_300_k_j_per_k_and_mole_of_atoms": 38.2, "zero_point_energy_mev_per_atom": 25.6}, "run_times": ["r²SCAN ground state and Kubo–Greenwood sums in our DFT code, 6 runs (97 to 103 atoms): 343 to 398 s each on 16 vCPUs (AMD EPYC).", "r²SCAN relaxation, perturbation theory and Allen–Feldman sums in our DFT code, 2 runs (97 to 103 atoms): 3,314 to 4,563 s each on 16 vCPUs (AMD EPYC)."]}